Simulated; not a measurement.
{"formula": "Tb3O2(SeO3)2Cl", "space_group": "Pnma", "property": "electric field gradients and quadrupole couplings", "method": {"name": "r²SCAN", "program": "our DFT code", "known_error": "In our tests on 74 crystals, 83 quadrupole couplings of various elements lay typically 10% from the measured ones, and within 25% four times in five, though small ones can be far off."}, "notes": ["The gradients are for atoms at rest. Vzz is the tensor's principal value of largest size. A coupling is the size of eQVzz/h, for the isotope's tabulated quadrupole moment Q (Stone, IAEA, INDC(NDS)-0833, 2021). A site's number counts its element's sites in the structure's order.", "Any hyperfine field from the 4f moments of Tb is left out.", "The remaining notes are on the crystal's structure and ground state.", "Tb is calculated as trivalent, with its 4f electrons held in the core, so their moment and levels are left out. Its PAW file is pslibrary's, regenerated with an added f projector that was set by agreement with VASP.", "Tb's filled 4f level can really lie above the anions' bands, and narrow the gap greatly.", "The gap in r²SCAN is usually too narrow, unless a real 4f level lies inside it."], "caution": "Some of these results are doubtful; see the notes after them.", "structure": {"cell": {"a": 5.337, "b": 15.293, "c": 10.73}, "sites": [["Tb", "4c", 0.0289, 0.25, 0.1417], ["Tb", "8d", 0.0105, 0.0761, 0.3663], ["Se", "8d", 0.0425, 0.5983, 0.1259], ["Cl", "4c", 0.0813, 0.25, 0.497], ["O", "8d", 0.1171, 0.0095, 0.8174], ["O", "8d", 0.1223, 0.1284, 0.0018], ["O", "8d", 0.1967, 0.05, 0.5605], ["O", "8d", 0.2304, 0.6582, 0.7515]], "relaxed_in": "r²SCAN", "starting_structure": "a calculated one from the Materials Project"}, "values": {"sites": {"Tb1": {"Vzz_1e21_V_per_m2": null}, "Tb2": {"Vzz_1e21_V_per_m2": null}, "Se": {"Vzz_1e21_V_per_m2": -35.9, "asymmetry": 0.06}, "Cl": {"Vzz_1e21_V_per_m2": -2.44, "asymmetry": 0.2, "Vzz_axis": "at 34° to its shortest bond (to Tb)", "isotope": "35Cl", "quadrupole_coupling_size_MHz": 4.82, "highest_NQR_line_MHz": 2.43}, "O1": {"Vzz_1e21_V_per_m2": 14.2, "asymmetry": 0.28, "isotope": "17O", "quadrupole_coupling_size_MHz": 8.79, "highest_NQR_line_MHz": 2.6}, "O2": {"Vzz_1e21_V_per_m2": 14.4, "asymmetry": 0.25, "isotope": "17O", "quadrupole_coupling_size_MHz": 8.92, "highest_NQR_line_MHz": 2.64}, "O3": {"Vzz_1e21_V_per_m2": 14.2, "asymmetry": 0.21, "isotope": "17O", "quadrupole_coupling_size_MHz": 8.81, "highest_NQR_line_MHz": 2.62}, "O4": {"Vzz_1e21_V_per_m2": -1.97, "asymmetry": 0.11, "isotope": "17O", "quadrupole_coupling_size_MHz": 1.22, "highest_NQR_line_MHz": 0.364}}}, "ground_state": {"method": "r²SCAN", "program": "our DFT code", "energy_above_hull_meV_per_atom": 0, "magnetic_order_without_4f_moments": "none"}, "notes_on_the_results": {"notes": ["In 10²¹ V/m², Vzz comes out as −14.2 (asymmetry 0.63) at Tb1 and −24.6 (asymmetry 0.89) at Tb2. That isn't given as a value, since the 4f electrons are frozen as a round shell, which leaves out their own gradient.", "By Löwdin's projections, Cl's p orbital along the axis of Vzz holds 1.87 electrons, and the two across it 1.83 each on average. These counts move charge from anions to cations, so they compare only between sites with like neighbours, and to about 0.03 electron. In our tests an imbalance of under 0.2 electron followed the gradient poorly.", "Where the asymmetry is near 1, Vzz's sign and axis say little."]}, "run_times": {"this_property": ["Our DFT code, r²SCAN single point with electric field gradients (56 atoms, 48 k-points): 39 s on 16 vCPUs (Intel Xeon).", "Our DFT code, r²SCAN single point (56 atoms, 48 k-points): 35 s on 16 vCPUs (AMD EPYC).", "Together these used 20 vCPU-minutes."]}}